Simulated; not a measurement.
{"material": "Re(0001) on N-ended Ta₂N(0001) (ε-Fe₂N structure)", "family": "metal films on conducting carbides and nitrides", "design": {"metal": "Re(0001)", "substrate": "Ta2N(0001):N"}, "interface": "Re(0001) on N-ended Ta₂N(0001) (ε-Fe₂N structure)", "metal_structure": "hcp", "model": "A clean film on a clean face, at 0 K. It is strained to a common cell with at least six of its atoms to a layer, and never to a smaller one or a multiple of that, even where the two lattices match, so it usually meets the face at many different sites. The work of adhesion is the work to part them, or twice the metal's surface energy if that is less. The contact angle follows from it by the Young–Dupré equation.", "method": "r²SCAN+rVV10 with PAW at 450 eV, in the DFT code. The learned potential PET-MAD searched for the face's reconstruction and the film's placing, and DFT relaxed the lowest that it found, with the ceramic's lower half held and the film's outer layers rigid. There is no dipole correction. Each material's crystal and surface energy, and an insulator's band edges, were calculated once beforehand, and aren't among this design's timed runs.", "check_against_measurements": {"summary": "The work of adhesion was compared with published wetting, mostly read at second hand (Samsonov 1980, Xiao 1996, Nicholas 1998, Frage 2002, and others). Nearly all is of liquid drops, whose works were divided by 0.78, the median ratio of the liquids' measured tensions to the calculated surface energies. Only six pairs on these crystals were scored, too few for a verdict. Changes between Ag, Cu, Co and Ni on TiN were 0.89 J/m² off, against 1.68 for predicting none. The one change of substrate was 2.7 J/m² off, against a single doubtful angle for Co on ZrN, so the least change is supported only for a change of metal. On TiN and TiC, Ag, Cu, Co and Sn came out 0.5 to 1.2 J/m² too high. Pairs that reacted in the laboratory or were disputed were left out, though some are allowed here, such as Co on TiC. The angle was not scored, and the height is unchecked. Those six are all on the rock salt structure. Two that were found later, Cu on Mo₂C and Ag on Ti₂SnC, were missed by 0.1 and 0.2 J/m². The second was calculated to wet fully, so its value is just twice silver's surface energy. The other structures are unchecked, as are films of Sb, Bi and compounds.", "properties": {"work of adhesion": {"bar": "missed, with an error in a change of 1.30 J/m² where at most 0.45 was allowed, on 4 independent changes where 8 were needed", "least_change_taken_as_resolved": "1.5 J/m²"}}}, "warnings": ["This face's ending names its highest atoms, or an ionic crystal's highest cation, which needn't make up its whole outer plane."], "work_of_adhesion_J_per_m2": 3.3, "work_to_part_J_per_m2": 3.3, "work_to_part_before_sides_relax_J_per_m2": 4.45, "work_to_part_by_PET_MAD_J_per_m2": 3.16, "given_back_as_sides_relax_J_per_m2": {"film": 0.44, "ceramic": 0.72}, "contact_angle_degrees": 88, "metal_surface_energy_J_per_m2": 3.21, "ceramic_surface_energy_mean_of_both_faces_J_per_m2": 3.24, "first_layer_above_highest_ceramic_atom_angstrom": 1.44, "first_layer_to_nearest_ceramic_atom": {"Re–Ta": {"least_angstrom": 2.78, "mean_angstrom": 2.94, "film_atoms": 22, "film_atoms_near_the_least": 21, "near_means_within_angstrom": 0.35}, "Re–N": {"least_angstrom": 2.01, "mean_angstrom": 2.34, "film_atoms": 22, "film_atoms_near_the_least": 17, "near_means_within_angstrom": 0.35}}, "in_the_top_angstrom_of_a_cell_of_the_bare_face": "2 N and 3 Ta", "area_angstrom2": 144.8, "film_principal_strains": [0.0532, -0.0475], "angle_as_laid_between_film_shortest_in_plane_bond_and_face_shortest_repeat_degrees": 0.0, "k_mesh": [5, 1, 1], "crystals": ["Ta₂N is indexed in P-31m, with a = 5.279 Å, c = 4.921 Å, as DFT relaxed it. It started from the Materials Project's entry mp-1079438, which PET-MAD relaxed first."], "structure_relaxed_by_PET_MAD": {"cell_angstrom": [[5.279, 0.0, 0.0], [-0.0, 27.43, 0.0], [0.0, 0.0, 27.696]], "elements": ["Ta", "Ta", "Ta", "Ta", "Ta", "Ta", "Ta", "Ta", "Ta", "Ta", "Ta", "Ta", "Ta", "Ta", "Ta", "Ta", "Ta", "Ta", "N", "N", "N", "N", "N", "N", "Ta", "Ta", "Ta", "Ta", "Ta", "Ta", "Ta", "Ta", "Ta", "Ta", "Ta", "Ta", "Ta", "Ta", "Ta", "Ta", "Ta", "Ta", "N", "N", "N", "N", "N", "N", "N", "N", "N", "N", "N", "N", "Ta", "Ta", "Ta", "Ta", "Ta", "Ta", "Ta", "Ta", "Ta", "Ta", "Ta", "Ta", "Ta", "Ta", "Ta", "Ta", "Ta", "Ta", "N", "N", "N", "N", "N", "N", "Ta", "Ta", "Ta", "Ta", "Ta", "Ta", "Ta", "Ta", "Ta", "Ta", "Ta", "Ta", "Ta", "Ta", "Ta", "Ta", "Ta", "Ta", "N", "N", "N", "N", "N", "N", "N", "N", "N", "N", "N", "N", "Re", "Re", "Re", "Re", "Re", "Re", "Re", "Re", "Re", "Re", "Re", "Re", "Re", "Re", "Re", "Re", "Re", "Re", "Re", "Re", "Re", "Re", "Re", "Re", "Re", "Re", "Re", "Re", "Re", "Re", "Re", "Re", "Re", "Re", "Re", "Re", "Re", "Re", "Re", "Re", "Re", "Re", "Re", "Re", "Re", "Re", "Re", "Re", "Re", "Re", "Re", "Re", "Re", "Re", "Re", "Re", "Re", "Re", "Re", "Re", "Re", "Re", "Re", "Re", "Re", "Re", "Re", "Re", "Re", "Re", "Re", "Re", "Re", "Re", "Re", "Re", "Re", "Re", "Re", "Re", "Re", "Re", "Re", "Re", "Re", "Re", "Re", "Re"], "positions_angstrom": [[1.722, 2.978, 5.5], [4.362, 7.549, 5.5], [1.722, 12.121, 5.5], [4.362, 16.693, 5.5], [1.722, 21.264, 5.5], [4.362, 25.836, 5.5], [4.36, 1.595, 5.501], [1.721, 6.167, 5.501], [4.36, 10.738, 5.501], [1.721, 15.31, 5.501], [4.36, 19.882, 5.501], [1.721, 24.454, 5.501], [1.843, 27.429, 5.504], [4.483, 4.571, 5.504], [1.843, 9.143, 5.504], [4.483, 13.714, 5.504], [1.843, 18.286, 5.504], [4.482, 22.858, 5.504], [0.001, 0.0, 6.625], [2.64, 4.572, 6.625], [0.001, 9.144, 6.625], [2.64, 13.715, 6.625], [0.001, 18.287, 6.625], [2.64, 22.859, 6.625], [0.874, 1.514, 7.87], [3.513, 6.085, 7.87], [0.874, 10.657, 7.87], [3.513, 15.229, 7.87], [0.874, 19.8, 7.87], [3.513, 24.372, 7.87], [3.513, 3.058, 7.87], [0.874, 7.63, 7.87], [3.513, 12.202, 7.87], [0.874, 16.774, 7.87], [3.513, 21.345, 7.87], [0.874, 25.917, 7.87], [3.531, 0.0, 7.868], [0.892, 4.572, 7.868], [3.531, 9.143, 7.868], [0.892, 13.715, 7.868], [3.531, 18.287, 7.868], [0.892, 22.858, 7.868], [2.639, 1.524, 9.115], [5.279, 6.096, 9.115], [2.639, 10.667, 9.115], [5.279, 15.239, 9.115], [2.639, 19.811, 9.115], [5.279, 24.382, 9.115], [-0.0, 3.048, 9.115], [2.64, 7.62, 9.115], [-0.0, 12.191, 9.115], [2.639, 16.763, 9.115], [-0.0, 21.335, 9.115], [2.639, 25.906, 9.115], [1.749, 3.03, 10.397], [4.396, 7.601, 10.402], [1.754, 12.188, 10.389], [4.394, 16.772, 10.396], [1.753, 21.321, 10.356], [4.405, 25.914, 10.36], [4.394, 1.528, 10.378], [1.754, 6.089, 10.405], [4.403, 10.669, 10.397], [1.753, 15.257, 10.38], [4.391, 19.813, 10.361], [1.739, 24.387, 10.31], [1.781, -0.012, 10.396], [4.393, 4.561, 10.409], [1.774, 9.133, 10.387], [4.407, 13.72, 10.369], [1.766, 18.291, 10.37], [4.407, 22.849, 10.307], [-0.002, -0.036, 11.579], [2.618, 4.544, 11.627], [0.016, 9.136, 11.606], [2.636, 13.732, 11.584], [0.004, 18.336, 11.589], [2.639, 22.857, 11.486], [0.822, 1.434, 12.834], [3.471, 6.015, 12.908], [0.915, 10.626, 12.86], [3.516, 15.262, 12.803], [0.893, 19.905, 12.766], [3.523, 24.422, 12.582], [3.458, 3.053, 12.919], [0.858, 7.653, 12.887], [3.544, 12.261, 12.818], [0.892, 16.872, 12.847], [3.57, 21.436, 12.778], [0.866, 25.887, 12.905], [3.544, -0.02, 12.855], [0.892, 4.527, 12.894], [3.597, 9.141, 12.896], [0.945, 13.76, 12.905], [3.584, 18.404, 12.892], [0.898, 22.924, 12.751], [2.491, 1.354, 14.078], [-0.023, 6.066, 14.094], [2.753, 10.778, 14.074], [0.001, 15.321, 13.892], [2.632, 19.989, 13.888], [-0.189, 24.308, 13.869], [-0.03, 2.903, 14.016], [2.653, 7.627, 14.013], [0.03, 12.178, 13.885], [2.668, 16.825, 13.884], [0.012, 21.458, 13.954], [2.733, 25.753, 13.86], [3.955, 6.869, 15.57], [6.623, 6.82, 15.528], [5.338, 9.271, 15.425], [4.11, 11.757, 15.577], [7.962, 9.274, 15.532], [6.712, 11.779, 15.399], [5.511, 14.293, 15.695], [4.274, 16.61, 15.223], [8.112, 14.154, 15.448], [6.961, 16.861, 15.696], [5.657, 19.124, 15.516], [4.391, 21.94, 15.731], [8.411, 19.228, 15.716], [7.048, 21.474, 15.188], [6.176, 24.313, 15.586], [5.009, 26.864, 15.531], [8.816, 24.47, 15.384], [7.557, 26.895, 15.453], [6.448, 29.412, 15.615], [5.156, 31.819, 15.49], [9.139, 29.349, 15.481], [7.825, 31.806, 15.457], [5.264, 5.969, 17.788], [7.913, 5.949, 17.685], [6.647, 8.408, 17.716], [5.47, 10.898, 17.653], [4.033, 8.474, 17.703], [8.078, 10.898, 17.764], [6.888, 13.379, 17.745], [5.676, 15.872, 17.757], [4.216, 13.335, 17.722], [8.343, 15.844, 17.67], [7.11, 18.375, 17.771], [5.933, 20.886, 17.653], [4.488, 18.294, 17.779], [8.551, 20.835, 17.767], [7.548, 23.295, 17.509], [6.271, 25.911, 17.726], [4.883, 23.517, 17.752], [8.891, 25.948, 17.622], [7.728, 28.436, 17.765], [6.474, 30.967, 17.707], [5.084, 28.42, 17.684], [9.101, 30.895, 17.705], [3.949, 6.786, 19.971], [6.588, 6.786, 19.971], [5.389, 9.28, 19.971], [4.189, 11.773, 19.971], [8.028, 9.28, 19.971], [6.828, 11.773, 19.971], [5.629, 14.267, 19.971], [4.429, 16.761, 19.971], [8.268, 14.267, 19.971], [7.068, 16.761, 19.971], [5.869, 19.254, 19.971], [4.669, 21.748, 19.971], [8.508, 19.254, 19.971], [7.308, 21.748, 19.971], [6.109, 24.242, 19.971], [4.909, 26.735, 19.971], [8.748, 24.242, 19.971], [7.548, 26.735, 19.971], [6.348, 29.229, 19.971], [5.149, 31.722, 19.971], [8.988, 29.229, 19.971], [7.788, 31.722, 19.971], [5.229, 5.955, 22.196], [7.868, 5.955, 22.196], [6.668, 8.448, 22.196], [5.469, 10.942, 22.196], [4.029, 8.448, 22.196], [8.108, 10.942, 22.196], [6.908, 13.436, 22.196], [5.709, 15.929, 22.196], [4.269, 13.436, 22.196], [8.348, 15.929, 22.196], [7.148, 18.423, 22.196], [5.949, 20.917, 22.196], [4.509, 18.423, 22.196], [8.588, 20.917, 22.196], [7.388, 23.41, 22.196], [6.188, 25.904, 22.196], [4.749, 23.41, 22.196], [8.828, 25.904, 22.196], [7.628, 28.398, 22.196], [6.428, 30.891, 22.196], [4.989, 28.398, 22.196], [9.068, 30.891, 22.196]]}, "structure_relaxed_by_DFT": {"cell_angstrom": [[5.279, 0.0, 0.0], [-0.0, 27.43, 0.0], [0.0, 0.0, 27.696]], "elements": ["Ta", "Ta", "Ta", "Ta", "Ta", "Ta", "Ta", "Ta", "Ta", "Ta", "Ta", "Ta", "Ta", "Ta", "Ta", "Ta", "Ta", "Ta", "N", "N", "N", "N", "N", "N", "Ta", "Ta", "Ta", "Ta", "Ta", "Ta", "Ta", "Ta", "Ta", "Ta", "Ta", "Ta", "Ta", "Ta", "Ta", "Ta", "Ta", "Ta", "N", "N", "N", "N", "N", "N", "N", "N", "N", "N", "N", "N", "Ta", "Ta", "Ta", "Ta", "Ta", "Ta", "Ta", "Ta", "Ta", "Ta", "Ta", "Ta", "Ta", "Ta", "Ta", "Ta", "Ta", "Ta", "N", "N", "N", "N", "N", "N", "Ta", "Ta", "Ta", "Ta", "Ta", "Ta", "Ta", "Ta", "Ta", "Ta", "Ta", "Ta", "Ta", "Ta", "Ta", "Ta", "Ta", "Ta", "N", "N", "N", "N", "N", "N", "N", "N", "N", "N", "N", "N", "Re", "Re", "Re", "Re", "Re", "Re", "Re", "Re", "Re", "Re", "Re", "Re", "Re", "Re", "Re", "Re", "Re", "Re", "Re", "Re", "Re", "Re", "Re", "Re", "Re", "Re", "Re", "Re", "Re", "Re", "Re", "Re", "Re", "Re", "Re", "Re", "Re", "Re", "Re", "Re", "Re", "Re", "Re", "Re", "Re", "Re", "Re", "Re", "Re", "Re", "Re", "Re", "Re", "Re", "Re", "Re", "Re", "Re", "Re", "Re", "Re", "Re", "Re", "Re", "Re", "Re", "Re", "Re", "Re", "Re", "Re", "Re", "Re", "Re", "Re", "Re", "Re", "Re", "Re", "Re", "Re", "Re", "Re", "Re", "Re", "Re", "Re", "Re"], "positions_angstrom": [[1.722, 2.978, 5.5], [4.362, 7.549, 5.5], [1.722, 12.121, 5.5], [4.362, 16.693, 5.5], [1.722, 21.264, 5.5], [4.362, 25.836, 5.5], [4.36, 1.595, 5.501], [1.721, 6.167, 5.501], [4.36, 10.738, 5.501], [1.721, 15.31, 5.501], [4.36, 19.882, 5.501], [1.721, 24.454, 5.501], [1.843, 27.429, 5.504], [4.483, 4.571, 5.504], [1.843, 9.143, 5.504], [4.483, 13.714, 5.504], [1.843, 18.286, 5.504], [4.482, 22.858, 5.504], [0.001, 0.0, 6.625], [2.64, 4.572, 6.625], [0.001, 9.144, 6.625], [2.64, 13.715, 6.625], [0.001, 18.287, 6.625], [2.64, 22.859, 6.625], [0.874, 1.514, 7.87], [3.513, 6.085, 7.87], [0.874, 10.657, 7.87], [3.513, 15.229, 7.87], [0.874, 19.8, 7.87], [3.513, 24.372, 7.87], [3.513, 3.058, 7.87], [0.874, 7.63, 7.87], [3.513, 12.202, 7.87], [0.874, 16.774, 7.87], [3.513, 21.345, 7.87], [0.874, 25.917, 7.87], [3.531, 0.0, 7.868], [0.892, 4.572, 7.868], [3.531, 9.143, 7.868], [0.892, 13.715, 7.868], [3.531, 18.287, 7.868], [0.892, 22.858, 7.868], [2.639, 1.524, 9.115], [5.279, 6.096, 9.115], [2.639, 10.667, 9.115], [5.279, 15.239, 9.115], [2.639, 19.811, 9.115], [5.279, 24.382, 9.115], [0.0, 3.048, 9.115], [2.64, 7.62, 9.115], [0.0, 12.191, 9.115], [2.639, 16.763, 9.115], [0.0, 21.335, 9.115], [2.639, 25.906, 9.115], [1.75, 3.035, 10.38], [4.391, 7.605, 10.391], [1.752, 12.187, 10.38], [4.396, 16.768, 10.39], [1.763, 21.338, 10.355], [4.411, 25.925, 10.356], [4.39, 1.529, 10.375], [1.752, 6.096, 10.388], [4.396, 10.666, 10.384], [1.743, 15.249, 10.367], [4.394, 19.814, 10.361], [1.746, 24.399, 10.319], [1.776, -0.009, 10.382], [4.397, 4.566, 10.389], [1.764, 9.134, 10.384], [4.399, 13.715, 10.36], [1.774, 18.289, 10.367], [4.416, 22.852, 10.302], [-0.009, -0.022, 11.563], [2.622, 4.562, 11.576], [0.002, 9.134, 11.578], [2.635, 13.728, 11.555], [0.022, 18.333, 11.564], [2.663, 22.881, 11.47], [0.832, 1.47, 12.783], [3.492, 6.062, 12.846], [0.901, 10.656, 12.809], [3.524, 15.284, 12.75], [0.946, 19.917, 12.735], [3.564, 24.427, 12.584], [3.466, 3.033, 12.847], [0.859, 7.622, 12.853], [3.54, 12.242, 12.802], [0.917, 16.877, 12.836], [3.625, 21.452, 12.749], [0.882, 25.896, 12.854], [3.511, -0.007, 12.852], [0.865, 4.541, 12.827], [3.546, 9.145, 12.849], [0.917, 13.773, 12.849], [3.605, 18.413, 12.854], [0.936, 22.936, 12.739], [2.527, 1.477, 13.929], [-0.021, 6.047, 14.055], [2.714, 10.764, 14.017], [-0.001, 15.317, 13.834], [2.691, 19.991, 13.836], [-0.118, 24.328, 13.843], [-0.03, 2.932, 13.933], [2.643, 7.61, 13.948], [0.035, 12.215, 13.843], [2.691, 16.856, 13.842], [0.051, 21.455, 13.899], [2.718, 25.762, 13.839], [3.926, 6.813, 15.553], [6.604, 6.823, 15.539], [5.326, 9.242, 15.354], [4.104, 11.747, 15.574], [7.972, 9.293, 15.542], [6.672, 11.73, 15.395], [5.51, 14.301, 15.691], [4.278, 16.58, 15.187], [8.112, 14.13, 15.388], [6.989, 16.83, 15.691], [5.658, 19.071, 15.458], [4.456, 21.87, 15.713], [8.393, 19.226, 15.706], [7.087, 21.443, 15.119], [6.152, 24.269, 15.639], [4.988, 26.849, 15.504], [8.819, 24.403, 15.36], [7.52, 26.736, 15.536], [6.473, 29.368, 15.589], [5.185, 31.778, 15.476], [9.132, 29.341, 15.452], [7.827, 31.79, 15.395], [5.264, 5.917, 17.713], [7.908, 5.889, 17.634], [6.634, 8.376, 17.655], [5.446, 10.823, 17.604], [4.031, 8.409, 17.647], [8.065, 10.846, 17.692], [6.887, 13.332, 17.69], [5.658, 15.824, 17.702], [4.212, 13.285, 17.68], [8.332, 15.766, 17.624], [7.124, 18.288, 17.748], [5.933, 20.78, 17.617], [4.497, 18.278, 17.714], [8.53, 20.804, 17.705], [7.553, 23.262, 17.529], [6.289, 25.847, 17.712], [4.888, 23.398, 17.7], [8.93, 25.855, 17.608], [7.753, 28.376, 17.675], [6.505, 30.898, 17.649], [5.101, 28.369, 17.63], [9.112, 30.863, 17.625], [3.924, 6.783, 19.924], [6.564, 6.783, 19.924], [5.364, 9.276, 19.924], [4.164, 11.77, 19.924], [8.004, 9.276, 19.924], [6.804, 11.77, 19.924], [5.604, 14.264, 19.924], [4.404, 16.757, 19.924], [8.244, 14.264, 19.924], [7.044, 16.757, 19.924], [5.844, 19.251, 19.924], [4.644, 21.744, 19.924], [8.484, 19.251, 19.924], [7.284, 21.744, 19.924], [6.084, 24.238, 19.924], [4.884, 26.732, 19.924], [8.724, 24.238, 19.924], [7.524, 26.732, 19.924], [6.324, 29.225, 19.924], [5.124, 31.719, 19.924], [8.964, 29.225, 19.924], [7.764, 31.719, 19.924], [5.204, 5.951, 22.149], [7.844, 5.951, 22.149], [6.644, 8.445, 22.149], [5.444, 10.939, 22.149], [4.004, 8.445, 22.149], [8.084, 10.939, 22.149], [6.884, 13.432, 22.149], [5.684, 15.926, 22.149], [4.244, 13.432, 22.149], [8.324, 15.926, 22.149], [7.124, 18.42, 22.149], [5.924, 20.913, 22.149], [4.484, 18.42, 22.149], [8.564, 20.913, 22.149], [7.364, 23.407, 22.149], [6.164, 25.901, 22.149], [4.724, 23.407, 22.149], [8.804, 25.901, 22.149], [7.604, 28.394, 22.149], [6.404, 30.888, 22.149], [4.964, 28.394, 22.149], [9.043, 30.888, 22.149]]}, "notes_on_the_results": {"warnings": ["The ceramic's top, from which the height is taken, is at its highest N, and 0.33 Å above the bare face's. Of the atoms in its outer 1 Å, 12 of 12 N have risen by 0.11 to 0.33 Å and 1 of 18 Ta has sunk by 0.22 Å. The rest have kept their heights within 0.1 Å."]}, "run_times": ["search of a film's placings with PET-MAD (196 atoms): 214 s on 16 vCPUs (AMD EPYC).", "r²SCAN+rVV10 relaxation of a slab, 5 runs (88 to 196 atoms): 130 to 2,294 s each on 16 vCPUs (AMD EPYC, Intel Xeon)."]}